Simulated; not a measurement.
{"formula": "NaTl(SO4)2", "space_group": "C2/m", "property": "electric field gradients and quadrupole couplings", "method": {"name": "r²SCAN", "program": "dft", "known_error": "In our tests on 74 crystals, 83 quadrupole couplings of various elements lay typically 10% from the measured ones, and within 25% four times in five, though small ones can be far off."}, "notes": ["The gradients are for atoms at rest. Vzz is the tensor's principal value of largest size. A coupling is the size of eQVzz/h, for the isotope's tabulated quadrupole moment Q (Stone, IAEA, INDC(NDS)-0833, 2021). A site's number counts its element's sites in the structure's order.", "Spin–orbit coupling is left out, which can move the gradients at and beside Tl. In our tests it moved some heavy elements' by next to nothing, and Bi's in Bi₂Se₃ by over half.", "We haven't compared a gradient at Tl with measurement, so the known error doesn't cover it.", "The remaining notes are on the crystal's structure and ground state.", "The gap in r²SCAN is typically 20 to 30% too narrow, by our tests."], "values": {"sites": {"Na": {"Vzz_1e21_V_per_m2": -1.04, "asymmetry": 0.37, "Vzz_axis": "at 17° to its shortest bond (to O)", "isotope": "23Na", "quadrupole_coupling_size_MHz": 2.6, "highest_NQR_line_MHz": 1.33}, "Tl": {"Vzz_1e21_V_per_m2": 3.39, "asymmetry": 0.28}, "S": {"Vzz_1e21_V_per_m2": -2.94, "asymmetry": 0.14, "isotope": "33S", "quadrupole_coupling_size_MHz": 4.94, "highest_NQR_line_MHz": 2.48}, "O1": {"Vzz_1e21_V_per_m2": 12.7, "asymmetry": 0.16, "isotope": "17O", "quadrupole_coupling_size_MHz": 7.85, "highest_NQR_line_MHz": 2.34}, "O2": {"Vzz_1e21_V_per_m2": 14.5, "asymmetry": 0.45, "isotope": "17O", "quadrupole_coupling_size_MHz": 8.96, "highest_NQR_line_MHz": 2.59}, "O3": {"Vzz_1e21_V_per_m2": 14.4, "asymmetry": 0.44, "isotope": "17O", "quadrupole_coupling_size_MHz": 8.9, "highest_NQR_line_MHz": 2.58}}}, "structure": {"cell": {"a": 8.247, "b": 5.374, "c": 7.325, "beta": 89.16}, "sites": [["Na", "2a", 0, 0, 0], ["Tl", "2c", 0, 0, 0.5], ["S", "4i", 0.3601, 0, 0.2688], ["O", "4i", 0.2618, 0, 0.1084], ["O", "4i", 0.2673, 0, 0.4449], ["O", "8j", 0.0323, 0.2741, 0.7312]], "relaxed_in": "r²SCAN", "starting_structure": "a calculated one, made by putting other elements into a structure from the Materials Project or the Crystallography Open Database and relaxing it with the learned potential PET-OMat"}, "ground_state": {"method": "r²SCAN", "program": "dft", "energy_above_hull_meV_per_atom": 0, "magnetic_order": "none"}, "run_times": {"this_property": ["r²SCAN single point with electric field gradients (12 atoms, 240 k-points): 10 s on 4 vCPUs (Intel Xeon)."]}}